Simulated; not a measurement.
{"formula": "SrCuScTe2Se", "space_group": "Cmcm", "property": "band gap", "method": {"name": "HSE06, without phonons or spin–orbit coupling, but for the values that name the coupling", "program": "dft", "known_error": "In our tests on 80 compounds of Cu or Ag, HSE06 missed the measured gap by 0.35 eV on average, and was usually too narrow."}, "notes": ["The change that spin–orbit coupling makes to the gap is from HSE06 made self-consistent with it.", "Coordinates of k are in the reciprocal axes of the conventional cell."], "structure": {"cell": {"a": 4.16, "b": 14.126, "c": 10.426}, "sites": [["Sr", "4c", 0, 0.2655, 0.25], ["Cu", "4c", 0, 0.5246, 0.25], ["Sc", "4a", 0, 0, 0], ["Te", "8f", 0, 0.3602, 0.5564], ["Se", "4c", 0, 0.9318, 0.25]], "relaxed_in": "r²SCAN+rVV10", "starting_structure": "a calculated one from the Open Quantum Materials Database"}, "values": {"band_gap_eV": 1.04, "gap_type": "indirect", "valence_top_at": "Γ", "conduction_bottom_at": "zone-boundary point k = (0, 1, 0)", "least_direct_gap_eV": 1.46, "least_direct_gap_at": "zone-boundary point k = (0, 1, 0)", "band_gap_with_spin_orbit_eV": 0.85, "least_direct_gap_with_spin_orbit_eV": 1.27}, "ground_state": {"method": "r²SCAN+rVV10", "program": "dft", "energy_above_hull_meV_per_atom": 16, "band_gap_eV": 0.54, "band_gap_with_spin_orbit_eV": 0.41, "magnetic_order": "none"}, "run_times": {"this_property": ["HSE06 single point with band energies (12 atoms, 81 k-points, bands at 3 k-points): 49 s on 16 vCPUs (AMD EPYC).", "HSE06 single point (12 atoms, 81 k-points): 2.2 min on 16 vCPUs (AMD EPYC).", "HSE06 single point (12 atoms, 12 k-points): 13 s on 16 vCPUs (AMD EPYC).", "HSE06+SOC single point (12 atoms, 12 k-points): 72 s on 16 vCPUs (AMD EPYC).", "Together these used 71 vCPU-minutes."]}}